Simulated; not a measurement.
{"formula": "C4H6N4O2", "space_group": "Cmcm", "property": "lattice thermal conductivity", "of": {"temperature_K": 300}, "method": {"name": "the phonons' Boltzmann equation with three-phonon, four-phonon and isotope scattering, and wave-like tunnelling between branches, on forces from r²SCAN+rVV10", "program": "The DFT code, phono3py 4.13 and FourPhonon 1.3, with our own scripts for the force constants", "known_error": "In our tests near 300 K, some in PBEsol, crystals that were too anharmonic for this method or had imaginary modes came out at 0.3 to 4 times the measured value."}, "notes": ["An element's sites are numbered in the order in which the structure lists them.", "Wavevectors q are in the reciprocal axes of the conventional cell.", "The remaining notes are on the crystal's structure and ground state.", "In a crystal of molecules, the gap in r²SCAN+rVV10 was typically 35 to 45% narrower than by G₀W₀ in our tests."], "caution": "Some of these results are doubtful; see the notes after them.", "structure": {"cell": {"a": 7.403, "b": 6.997, "c": 10.548}, "sites": [["C", "8f", 0, 0.2019, 0.0679], ["C", "8g", 0.1057, 0.0508, 0.25], ["H", "8g", 0.1655, 0.9088, 0.25], ["H", "16h", 0.2231, 0.3377, 0.5974], ["O", "8f", 0, 0.2801, 0.5381], ["N", "16h", 0.1493, 0.1519, 0.1345]], "relaxed_in": "r²SCAN+rVV10", "starting_structure": "a measured one from the Crystallography Open Database"}, "values": {"conductivity_W_per_m_K": null}, "ground_state": {"method": "r²SCAN+rVV10", "program": "dft", "energy_above_hull_meV_per_atom": 77, "magnetic_order": "none"}, "notes_on_the_results": {"notes": ["The conductivity isn't settled, since the calculation gives its phonons a mean width of 39.3% of their frequencies, counting none as over 100%, which is too wide for the method, whose limit is 8%. That width may be the method's error, since the crystal has stiff bonds, with phonons up to 3347 cm⁻¹, and where such bonds swing, as in a molecular ion, this method can overstate four-phonon scattering. Without four-phonon scattering, whose calculated rates are unsure once they are so high, the mean width would be 7.9%. The fitted force constants give no imaginary phonon.", "Much of the heat would pass by tunnelling between modes, which this method overestimates in a crystal of weakly bound layers, chains or molecules. The solution itself came to 1.73 W/(m K), as a mean over directions. That and the figures below may be far off, and count as no values. In our tests, crystals that were too anharmonic mostly came out at 0.4 to 0.9 times their measured conductivities, but CuI at 4 times. The force constants were fitted to the forces in 46 randomly displaced supercells, with Born charges found by perturbation theory with r²SCAN.", "By direction, the solution came to 2.06 W/(m K) along a, 1.26 along b and 1.88 along c. The lowest isn't settled, since much of it is tunnelling between modes, which this method overestimates across weakly bound layers or chains. The middle principal value, 1.88, may be too high, since 86% of it is tunnelling between modes, which this method overestimates across weakly bound chains or molecules.", "The heat capacity is 1.72 MJ/(m³ K). In displacements as large as classical thermal motion's, the cubic forces are 12% of the harmonic ones. The strongest bonds set that figure, which says little of a loosely held atom. Over all the modes, most of which carry little heat, the phonons' widths are on average 39.3% of their frequencies, and would be 7.9% without four-phonon scattering. Four-phonon collisions make 50% of the scattering of those that carry the heat.", "Half of the heat is carried by phonons below 151 cm⁻¹, and nine tenths below 489, in a spectrum that reaches 3347 and whose widest gap runs from 1783 to 3104. Half is carried by free paths of over 0.81 nm, in modes that hold 6.4% of the heat capacity. Half is carried by phonons that are faster than 2.0 km/s, and half by those that live longer than 0.44 ps. These medians follow whichever modes still carry the heat, so more scattering can raise them.", "By frequency, in steps of 100 cm⁻¹ from zero, the shares of the heat are 34, 32, 2, 11, 14 and 5%, with 2% above 600. By branch, counted from the lowest at each wavevector, the first 6 carry 11, 7, 8, 2, 2 and 3%, and the other 90 together 67%.", "These are the 8 modes with the largest shares of the heat on this mesh of 150 wavevectors, each with its number of equivalent wavevectors, its frequency, speed and lifetime, and their joint share: branch 3 at q = (0, 1/5, 0), ×2, 29 cm⁻¹, 3.0 km/s, 2.7 ps, 4.2%; branch 1 at q = (1/5, 0, 0), ×2, 11 cm⁻¹, 2.2 km/s, 2.7 ps, 2.1%; branch 1 at q = (0, 0, 1/3), ×2, 27 cm⁻¹, 2.5 km/s, 1.4 ps, 1.8%; branch 23 at q = (1/5, 1/5, 1/3), ×8, 488 cm⁻¹, 2.3 km/s, 1.0 ps, 1.4%; branch 2 at q = (0, 3/5, 1/3), ×4, 50 cm⁻¹, 2.6 km/s, 0.82 ps, 1.2%; branch 13 at q = (3/5, 1/5, 0), ×4, 153 cm⁻¹, 3.7 km/s, 0.38 ps, 1.1%; branch 1 at q = (1/5, 1/5, 0), ×4, 25 cm⁻¹, 2.1 km/s, 0.84 ps, 1.1%; branch 23 at q = (1/5, 3/5, 1/3), ×8, 486 cm⁻¹, 1.9 km/s, 0.94 ps, 1.0%. The modes nearest Γ also stand for the longer waves that the mesh misses, so their shares, and those of the lowest frequencies, depend on the mesh. The four-phonon rates are sampled at random, so the lifetime and share of a mode that is scattered mostly that way can be far off.", "It would be 32% higher without four-phonon scattering, the same with one isotope of each element, and the same by relaxation times, which treat every collision as resisting the flow. Tunnelling between modes gives 88% of it, or 1.5 W/(m K), which is left out of the shares of the heat above. In grains of 100 nm, whose walls scatter every phonon, it is 1.73 W/(m K), or 100% as much. That includes 1.5 W/(m K) of tunnelling, which was calculated again with the walls' scattering added to the modes' widths. Of the heat in those grains, tunnelling aside, half is carried below 151 cm⁻¹ and nine tenths below 489, and the lowest three branches carry 25%. Tunnelling isn't calculated again for the mean values without four-phonon scattering and with one isotope of each element, but is held at 1.5 W/(m K).", "By the fitted force constants, the lowest optical mode at Γ is 46 cm⁻¹, with 96% of its kinetic energy on N; and the lowest mode of the waves that double the cell, at the zone-boundary point q = (1, 0, 0), is 37 cm⁻¹, with 41% of its kinetic energy on O, 38% on N and 20% on C (20% on C1). Under 40 cm⁻¹ the fit can be off by tens of cm⁻¹, and can hide a weak instability. A mode can be low because its atoms are heavy, so these shares needn't show which atom is held most loosely.", "At 300 K its phonons are strongly damped. Heat then also shifts their frequencies, which is left out, and can change the value by a third or more. The widths and the four-phonon share may be too high, and the conductivity too low, since the crystal has stiff bonds, with phonons up to 3347 cm⁻¹, and where such bonds swing, as in a molecular ion, this method can overstate four-phonon scattering. Hydrogen's zero-point motion is large, and its effect on the force constants is left out. In our test, r²SCAN gave LiH 1.5 times its measured conductivity, and NaH 3 times a pressed pellet's.", "Its harmonic spectrum, by frozen waves, leaves it unsettled whether any mode is imaginary. The lowest came out at 21i cm⁻¹ at q = (1/2, 0, 0).", "The remaining notes are on the crystal's structure and ground state.", "Its volume ends 7% smaller and its cell's b ends 7% shorter than in the measured structure from which it began. The calculation leaves out thermal and zero-point expansion."]}, "run_times": {"this_property": ["Drawing of randomly displaced supercells: 2 s on 4 vCPUs (AMD EPYC).", "r²SCAN+rVV10 single point, 50 runs: from 6 s (96 atoms, 4 k-points) to 34 s (160 atoms, 4 k-points) on 16 vCPUs, summing to 11 min.", "r²SCAN DFPT permittivity and Born charges with their ground state (32 atoms, 48 k-points, further k-points of its own for the field's response): 31 s on 4 vCPUs (Intel Xeon 6975P-C).", "phono3py and FourPhonon, phonon Boltzmann transport with three-phonon scattering and randomly sampled four-phonon processes, after a fit of force constants to given forces (32 atoms, 150 three-phonon q-points): 7.8 min on 16 vCPUs (AMD EPYC).", "Together these used 5.2 vCPU-hours."]}}